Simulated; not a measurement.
{"formula": "Ba4As2S", "space_group": "I-42d", "property": "dielectric response", "method": {"name": "r²SCAN perturbation theory for the field, and r²SCAN+rVV10 finite displacements for the vibrations, at 0 K", "program": "dft", "known_error": "In our tests against measurements, in r²SCAN, electronic permittivities of main-group and closed-shell compounds were typically 4% too high (65 crystals), and static ones from 20 to 40 were 16% off (20, mostly measured at room temperature)."}, "notes": ["In our tests on crystals that have gaps under 1.5 eV and no Pb or Bi, the electronic permittivity was up to 40% off.", "The indices and the reflectance, at normal incidence, hold well below the gap and above the vibrations, and the polarisability is by Clausius and Mossotti's relation. A single permittivity is a mean over directions, and the single index and the reflectance follow from the mean electronic permittivity. The principal indices are listed lowest first, and the birefringence is their spread.", "Tensors have x along a and y in the plane of a and b, and a Born tensor is that of the atom at its site's listed position, with a row for each direction of the field.", "The listed frequencies are harmonic, at Γ and transverse, with each degenerate set given once. Stability away from Γ wasn't calculated.", "The static permittivity is for a cell that keeps its shape, so it leaves out any part from a piezoelectric strain.", "The remaining notes are on the crystal's structure and ground state.", "The gap in r²SCAN+rVV10 is typically 20 to 30% too narrow, by our tests."], "caution": "Some of these results are doubtful; see the notes after them.", "values": {"static_permittivity": 22.4, "electronic_permittivity": 7.48, "ionic_permittivity": 14.9, "refractive_index": 2.73, "principal_refractive_indices": [2.714, 2.714, 2.774], "birefringence": 0.061, "reflectance_below_the_gap": 0.216, "electronic_polarisability_Å3_per_formula_unit": 38.6, "static_permittivity_tensor": [[20.5, 0, 0], [0, 20.5, 0], [0, 0, 26.1]], "electronic_permittivity_tensor": [[7.37, 0, 0], [0, 7.37, 0], [0, 0, 7.7]], "born_charges_e": [{"site": "Ba", "mean": 2.51, "tensor": [[2.64, -0.16, -0.21], [-0.17, 2.32, 0.07], [-0.15, 0.1, 2.56]]}, {"site": "As", "mean": -3.51, "tensor": [[-3.33, 0, 0], [0, -3.63, 0.19], [0, 0.21, -3.56]]}, {"site": "S", "mean": -3.02, "tensor": [[-2.97, -0.14, 0], [0.14, -2.97, 0], [0, 0, -3.11]]}], "infrared_active_frequencies_cm-1": [47, 50, 52, 66, 78, 82, 99, 99, 116, 130, 133, 144, 156, 171, 179], "permittivity_that_each_adds": [0.06, 0.15, 0.38, 1.34, 1.62, 0.3, 3.83, 3.86, 0.0, 0.7, 1.51, 0.0, 0.1, 0.93, 0.11], "other_optical_frequencies_cm-1": [51, 67, 77, 82, 84, 89, 99, 103, 109, 115, 116, 128, 135, 146], "highest_polar_longitudinal_frequency_cm-1": 207}, "structure": {"cell": {"a": 9.819, "c": 9.806}, "sites": [["Ba", "16e", 0.0692, 0.1837, 0.3083], ["As", "8d", 0.3729, 0.25, 0.125], ["S", "4a", 0, 0, 0]], "relaxed_in": "r²SCAN+rVV10", "starting_structure": "a guess, made by putting other elements into another crystal's structure, and relaxing or resizing it with learned potentials"}, "ground_state": {"method": "r²SCAN+rVV10", "program": "dft", "energy_above_hull_meV_per_atom": 0, "magnetic_order": "none"}, "notes_on_the_results": {"notes": ["The least direct gap is only 1.44 eV in r²SCAN+rVV10, whose gaps are usually too narrow, so the electronic permittivity and the figures that grow with it may be too large. In our tests r²SCAN's ε∞ was 7% above measurement in GaAs, but 29% in Cu₂O, whose band edge has d states.", "Of the 14.9 that the ions add to the mean permittivity, 3.86 comes from the vibration at 99 cm⁻¹ (kinetic energy 55% As and 42% Ba), 3.83 from that at 99 cm⁻¹ (52% S, 36% Ba and 12% As) and 1.62 from that at 78 cm⁻¹ (82% Ba and 17% As). The lowest vibration that adds 0.1 or more is at 50 cm⁻¹ (90% Ba), and adds 0.15. The polar vibrations' mean frequency, weighted by what each adds and taken over inverse squares, is 92 cm⁻¹.", "The lowest optical vibration's kinetic energy is 93% Ba, and the highest one's 92% S."]}, "run_times": {"this_property": ["r²SCAN+rVV10 finite-difference Γ-point phonons with their ground state (14 atoms, 4×4×4 k-mesh): 1.8 min on 16 vCPUs (AMD EPYC).", "r²SCAN DFPT permittivity and Born charges with their ground state (14 atoms, 4×4×4 k-mesh, further k-points of its own for the field's response): 33 s on 16 vCPUs (AMD EPYC).", "Together these used 38 vCPU-minutes."]}}